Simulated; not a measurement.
{"formula": "Ba2BiTaO6", "space_group": "Fm-3m", "property": "band gap", "method": {"name": "HSE06, without phonons or spin–orbit coupling, but for the values that name the coupling", "program": "dft", "known_error": "In our tests on 25 oxides of early transition metals to which it gave 2 to 4 eV, HSE06 missed the measured gap, mostly an edge of absorption, by 0.4 eV on average, and was usually too wide."}, "notes": ["The change that spin–orbit coupling makes to the gap is from HSE06 made self-consistent with it.", "The remaining notes are on the crystal's structure and ground state.", "A real form can lie above another if it is made at high pressure or temperature. DFT can also misrank two forms, as r²SCAN puts rutile above anatase, and hcp Co above bcc."], "caution": "The crystal's structure or ground state is in some doubt; see the notes after the results.", "values": {"band_gap_eV": 3.72, "gap_type": "direct", "valence_top_at": "L", "conduction_bottom_at": "L", "least_direct_gap_eV": 3.72, "band_gap_with_spin_orbit_eV": 2.98, "least_direct_gap_with_spin_orbit_eV": 2.98}, "measured": ["Measured on Ba2TaBiO6 (R-3): band gap 3.2 eV (film, 40 nm, optical absorption)."], "structure": {"cell": {"a": 8.605}, "sites": [["Ba", "8c", 0.25, 0.25, 0.25], ["Bi", "4a", 0, 0, 0], ["Ta", "4b", 0.5, 0.5, 0.5], ["O", "24e", 0.2692, 0, 0]], "relaxed_in": "r²SCAN", "starting_structure": "a calculated one from the Materials Project"}, "ground_state": {"method": "r²SCAN", "program": "dft", "energy_above_hull_meV_per_atom": 25, "band_gap_eV": 3.0, "band_gap_with_spin_orbit_eV": 2.31, "magnetic_order": "none"}, "notes_on_the_results": {"notes": ["The remaining notes are on the crystal's structure and ground state.", "Another structure of this formula, one from the Materials Project in space group C2/m, lies 15 meV per atom below the crystal."]}, "run_times": {"this_property": ["HSE06 single point with band energies, 2 runs (10 atoms, bands at 1 k-point): 9 s (3×3×3 k-mesh) and 15 s (4×4×4 k-mesh) on 16 vCPUs (AMD EPYC).", "HSE06+SOC single point with band energies (10 atoms, 3×3×3 k-mesh, bands at 1 k-point): 42 s on 16 vCPUs (AMD EPYC).", "Together these used 18 vCPU-minutes."]}}